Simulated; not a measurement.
{"formula": "Na3MgHP2O8", "space_group": "P-1", "property": "electric field gradients and quadrupole couplings", "method": {"name": "r²SCAN", "program": "dft", "known_error": "In our tests on 74 crystals, 83 quadrupole couplings of various elements lay typically 10% from the measured ones, and within 25% four times in five, though small ones can be far off."}, "notes": ["The gradients are for atoms at rest. Vzz is the tensor's principal value of largest size. A coupling is the size of eQVzz/h, for the isotope's tabulated quadrupole moment Q (Stone, IAEA, INDC(NDS)-0833, 2021). A site's number counts its element's sites in the structure's order.", "Our tests had no ²H. Where water or a CH₃, NH₃ or NH₄ group turns, a measured coupling is an average, and can be far smaller.", "The remaining notes are on the crystal's structure and ground state.", "The gap in r²SCAN is typically 20 to 30% too narrow, by our tests."], "caution": "Some of these results are doubtful; see the notes after them.", "structure": {"cell": {"a": 5.148, "b": 5.196, "c": 6.806, "alpha": 90.42, "beta": 91.74, "gamma": 117.17}, "sites": [["Na", "1a", 0, 0, 0], ["Na", "2i", 0.3375, 0.7029, 0.713], ["Mg", "1b", 0, 0, 0.5], ["H", "1c", 0, 0.5, 0], ["P", "2i", 0.3384, 0.6451, 0.2568], ["O", "2i", 0.2114, 0.3177, 0.2887], ["O", "2i", 0.2146, 0.783, 0.4006], ["O", "2i", 0.2414, 0.6863, 0.0428], ["O", "2i", 0.3269, 0.2078, 0.7275]], "relaxed_in": "r²SCAN", "starting_structure": "a measured one from the Crystallography Open Database"}, "values": {"sites": {"Na1": {"Vzz_1e21_V_per_m2": -0.89, "asymmetry": 0.14, "Vzz_axis": "at 39° to its shortest bond (to O)", "isotope": "23Na", "quadrupole_coupling_size_MHz": 2.24, "highest_NQR_line_MHz": 1.12}, "Na2": {"Vzz_1e21_V_per_m2": -1.3, "asymmetry": 0.78, "Vzz_axis": "towards a neighbouring O", "isotope": "23Na", "quadrupole_coupling_size_MHz": 3.26, "highest_NQR_line_MHz": 1.79}, "Mg": {"Vzz_1e21_V_per_m2": -0.85, "asymmetry": 0.29, "isotope": "25Mg", "quadrupole_coupling_size_MHz": 4.11, "highest_NQR_line_MHz": 1.21}, "H": {"Vzz_1e21_V_per_m2": -0.34, "asymmetry": 0.94, "isotope": "2H", "quadrupole_coupling_size_MHz": 0.024, "highest_NQR_line_MHz": 0.023}, "P": {"Vzz_1e21_V_per_m2": 1.98, "asymmetry": 0.23}, "O1": {"Vzz_1e21_V_per_m2": 8.43, "asymmetry": 0.03, "isotope": "17O", "quadrupole_coupling_size_MHz": 5.22, "highest_NQR_line_MHz": 1.56}, "O2": {"Vzz_1e21_V_per_m2": 8.84, "asymmetry": 0.03, "isotope": "17O", "quadrupole_coupling_size_MHz": 5.47, "highest_NQR_line_MHz": 1.64}, "O3": {"Vzz_1e21_V_per_m2": 8.87, "asymmetry": 0.67, "isotope": "17O", "quadrupole_coupling_size_MHz": 5.49, "highest_NQR_line_MHz": 1.54}, "O4": {"Vzz_1e21_V_per_m2": 8.37, "asymmetry": 0.06, "isotope": "17O", "quadrupole_coupling_size_MHz": 5.18, "highest_NQR_line_MHz": 1.55}}}, "ground_state": {"method": "r²SCAN", "program": "dft", "energy_above_hull_meV_per_atom": 0, "magnetic_order": "none"}, "notes_on_the_results": {"notes": ["Where the asymmetry is near 1, Vzz's sign and axis say little."]}, "run_times": {"this_property": ["r²SCAN single point with electric field gradients (15 atoms, 245 k-points): 7 s on 16 vCPUs (AMD EPYC)."]}}